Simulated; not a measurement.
{"title": "The residual resistivity of NiAl (CsCl type) with Ru on sites of Ni, 6.1 for each 100 of all its sites, which is 12% of its Ni sites", "composition, at.%": {"Ni": 43.9, "Al": 50.0, "Ru": 6.1}, "the perfect crystal": "NiAl (CsCl type), Pm-3m (221)", "series": ["The residual resistivity of NiAl (CsCl type) with Ru on sites of Ni", "The residual resistivity of NiAl (CsCl type) with defects, about 6 for each 100 of all the crystal's sites", "The residual resistivity of aluminides with Ru on sites of the other element, about 6 for each 100 of all the crystal's sites"], "method": "The Kubo–Greenwood formula, summed by our own script on the levels and velocities of plane-wave PAW DFT in VASP 6.6.1, in r²SCAN, PBEsol and LDA, all on structures that PBEsol relaxed at 400 eV on 2×2×2 k-points. Each method has one self-consistent run on each cell, on 8 other inequivalent k-points, at 400 eV, with a Gaussian smearing of 0.1 eV and the PBE PAW datasets Al, Ni and Ru. These cells have no spin, since PBEsol, begun with parallel moments, had kept none over 0.15 μB by the end of its relaxation, though its iterations can lose weak ones. A periodic cell conducts perfectly by itself, so each one's conductivity, as a mean over directions, was summed with an added scattering rate η of 0.1 to 0.5 eV (a Lorentzian's half width), and fitted to 1/(ρ + aη) + cη. The result is the cells' mean ρ, and the extrapolation is our own. The atoms are at rest, so it leaves out phonons, as well as grain boundaries, surfaces, spin–orbit coupling and localisation beyond the cell.", "structures found by": "Three supercells of different shapes each had 106 Ni and 106 Al sites. In each, 13 random Ni atoms were replaced by Ru. Each cell was shaken and relaxed on the learned potential PET-MAD, and PBEsol then relaxed its atoms and its cell. The disorder is frozen in, and wasn't annealed. We didn't calculate whether the crystal would hold so much, or would hold it in this form, so a real film may instead have other defects, clusters or a second phase.", "our tests": "We compared about 680 of our results with about 3 defects for each 100 sites, in PBEsol, with the dilute limit by another method and program, which they needn't match exactly. In hosts with ample carriers, about 530 defects with no spin gave a median of 0.99 times that limit, with four fifths between 0.78 and 1.22 times, and all between 0.3 and 2.5. Another 70 weak scatterers, whose limit is under 5 µΩ·cm, gave 0.8 to 2.3 times, and 34 that were run with spin 0.2 to 1.9. In semimetals and other hosts with few carriers, 46 gave 0.1 to 3.3 times. That leaves out the cases that we call unresolved and ten whose guests lay in another place, and no larger amount was compared. The functionals share these errors, so their spread is no bound on them.", "lab check": "This method narrowly passed its lab check on crystals. r²SCAN (or PBEsol, for three with moments) was off by a factor of 1.32 on average, where our limit for passing is 1.35, against the measured residual resistivities of 21 crystals with 2 to 26% of vacancies or solutes. It gave 0.6 to 1.3 times the measured value, but 3.5 times for one nitride whose perfect crystal is unstable. It put in the right order all ten pairs that differ only in amount, and whose measured values differ by over 20%. None had interstitials or exchanged atoms, and none was of NiAl, TiN, Ru, Mo, Rh or Ir.", "results": {"r²SCAN": {"the residual resistivity, in µΩ·cm": 29.0, "the same from each cell alone, µΩ·cm": [29.3, 27.1, 30.6], "the same from η of 0.2 to 0.6 eV, µΩ·cm": 30.8, "the same for the perfect crystal, which should give zero, µΩ·cm": 0.3, "states at the Fermi level, per eV and atom": 0.43, "the perfect crystal's states there": 0.38}, "PBEsol": {"the residual resistivity, in µΩ·cm": 28.7, "the same from each cell alone, µΩ·cm": [29.5, 26.7, 29.8], "the same from η of 0.2 to 0.6 eV, µΩ·cm": 30.4, "the same for the perfect crystal, which should give zero, µΩ·cm": 0.3, "states at the Fermi level, per eV and atom": 0.45, "the perfect crystal's states there": 0.39}, "LDA": {"the residual resistivity, in µΩ·cm": 28.8, "the same from each cell alone, µΩ·cm": [29.8, 26.6, 29.9], "the same from η of 0.2 to 0.6 eV, µΩ·cm": 30.5, "the same for the perfect crystal, which should give zero, µΩ·cm": 0.3, "states at the Fermi level, per eV and atom": 0.44, "the perfect crystal's states there": 0.39}}, "the methods' range, as % of their mean": 1, "the resistivity over the number of defects for each 100 of all the sites, µΩ·cm": {"r²SCAN": 4.7, "PBEsol": 4.7, "LDA": 4.7}, "each element's rough share of the states at the Fermi level within the atoms' spheres, in r²SCAN, %": {"Ni": 80, "Al": 7, "Ru": 14}, "the relaxed cells, in PBEsol": {"density, g/cm³": 6.32, "the perfect crystal's density, g/cm³": 6.1, "swelling over the perfect crystal with as many sites, % by volume (unsure by 0.5 points or more)": 2.3, "the largest principal strain of any cell against the perfect crystal, at equal volumes, % (unsure by up to 2 points)": 0.4, "rms move of the atoms from their sites, Å": 0.04, "shortest and typical distance from an atom of the first element to the nearest of the second, Å": {"Ru–Ru": [2.93, 3.69], "Ru–Ni": [2.81, 2.85], "Ru–Al": [2.48, 2.5], "Ni–Ni": [2.79, 2.84], "Ni–Al": [2.42, 2.46], "Al–Al": [2.78, 2.83]}}, "the first cell": {"vectors, Å": [[0.001, -11.532, 5.752], [2.88, -5.763, -11.498], [14.417, 2.883, 2.879]], "atoms, Å": [["Al", 4.3, -10.08, -7.17], ["Al", 4.3, -15.89, -4.29], ["Al", 4.31, -12.95, -4.3], ["Al", 4.3, -12.96, -1.48], ["Al", 4.31, -10.08, -4.32], ["Al", 4.33, -10.1, -1.47], ["Al", 4.32, -10.13, 1.45], ["Al", 4.33, -10.14, 4.34], ["Al", 4.28, -7.24, -7.19], ["Al", 4.29, -7.23, -4.31], ["Al", 4.34, -7.2, -1.46], ["Al", 4.34, -7.16, 1.45], ["Al", 4.34, -7.15, 4.34], ["Al", 4.28, -4.34, -7.21], ["Al", 4.3, -4.33, -4.31], ["Al", 4.34, -4.29, -1.47], ["Al", 4.36, -4.3, 1.45], ["Al", 7.23, -10.08, -7.17], ["Al", 4.32, -12.96, 1.44], ["Al", 4.34, -1.45, -1.42], ["Al", 4.34, -1.46, 1.45], ["Al", 7.24, -15.88, -4.28], ["Al", 7.23, -12.95, -4.31], ["Al", 7.23, -12.97, -1.45], ["Al", 7.21, -10.06, -4.33], ["Al", 7.2, -10.06, -1.42], ["Al", 7.21, -10.08, 1.4], ["Al", 7.22, -10.09, 4.36], ["Al", 7.24, -7.24, -7.21], ["Al", 7.23, -7.24, -4.31], ["Al", 7.2, -7.21, -1.43], ["Al", 7.22, -7.18, 1.42], ["Al", 7.24, -7.18, 4.35], ["Al", 10.12, -12.96, -4.32], ["Al", 7.25, -4.34, -7.22], ["Al", 7.22, -4.37, -4.32], ["Al", 7.19, -4.35, -1.43], ["Al", 7.21, -4.33, 1.44], ["Al", 7.25, -4.32, 4.31], ["Al", 7.21, -12.96, 1.42], ["Al", 7.2, -1.45, -1.42], ["Al", 7.23, -1.47, 1.44], ["Al", 10.12, -7.22, -7.21], ["Al", 7.22, 1.43, 1.44], ["Al", 10.12, -12.98, -1.42], ["Al", 10.14, -10.05, -4.32], ["Al", 10.12, -10.05, -1.41], ["Al", 10.12, -10.05, 1.43], ["Al", 10.1, -10.07, 4.33], ["Al", 10.11, -7.21, -4.31], ["Al", 10.1, -7.2, -1.43], ["Al", 10.1, -7.19, 1.44], ["Al", 10.1, -7.19, 4.32], ["Al", 12.95, -12.94, -4.31], ["Al", 10.11, -4.35, -7.2], ["Al", 10.11, -4.37, -4.33], ["Al", 10.12, -4.36, -1.42], ["Al", 10.1, -4.33, 1.43], ["Al", 10.1, -4.31, 4.3], ["Al", 10.12, -1.45, -4.34], ["Al", 10.12, -1.46, -1.42], ["Al", 10.1, -1.46, 1.43], ["Al", 12.97, -7.21, -7.19], ["Al", 10.07, 1.41, 1.42], ["Al", 12.95, -12.96, -1.41], ["Al", 12.98, -10.08, -4.29], ["Al", 12.97, -10.08, -1.42], ["Al", 12.95, -10.1, 1.43], ["Al", 12.95, -10.1, 4.33], ["Al", 12.97, -7.22, -4.3], ["Al", 12.98, -7.2, -1.42], ["Al", 12.95, -7.18, 1.42], ["Al", 12.92, -7.2, 4.32], ["Al", 12.96, -7.21, 7.2], ["Al", 12.95, -4.36, -7.16], ["Al", 12.97, -4.33, -4.31], ["Al", 12.97, -4.32, -1.45], ["Al", 12.97, -4.32, 1.43], ["Al", 12.95, -4.3, 4.31], ["Al", 15.82, -10.07, -4.26], ["Al", 12.97, -1.44, -4.3], ["Al", 12.97, -1.44, -1.45], ["Al", 12.95, -1.46, 1.41], ["Al", 12.94, -1.46, 4.34], ["Al", 12.96, 1.44, 1.4], ["Al", 15.83, -4.34, -7.13], ["Al", 15.86, -12.96, -1.41], ["Al", 15.84, -10.09, -1.43], ["Al", 15.86, -10.1, 1.41], ["Al", 1.45, -12.99, 1.45], ["Al", 15.83, -7.21, -4.29], ["Al", 15.84, -7.2, -1.42], ["Al", 1.43, -10.08, -1.48], ["Al", 1.46, -10.12, 1.47], ["Al", 1.44, -10.15, 4.33], ["Al", 15.84, -4.33, -4.3], ["Al", 15.84, -4.32, -1.45], ["Al", 1.41, -7.2, -1.47], ["Al", 1.43, -7.17, 1.46], ["Al", 4.32, -12.92, -7.16], ["Al", 15.84, -1.44, -4.3], ["Al", 1.43, -4.31, -4.33], ["Al", 1.43, -4.31, -1.49], ["Al", 1.42, -4.31, 1.49], ["Al", 1.45, -1.43, -1.45], ["Al", 4.32, -7.21, -10.02], ["Ni", 17.26, -8.65, -5.7], ["Ni", 14.39, 2.85, 2.88], ["Ni", 2.9, -14.42, -5.74], ["Ni", 2.85, -14.42, -2.9], ["Ni", 2.85, -11.5, -5.72], ["Ni", 2.9, -11.53, -2.9], ["Ni", 2.86, -11.52, -0.02], ["Ni", 2.92, -11.59, 2.89], ["Ni", 2.86, -8.67, -8.62], ["Ni", 2.83, -8.66, -5.74], ["Ni", 2.87, -8.65, -2.87], ["Ni", 2.89, -8.65, 2.91], ["Ni", 2.86, -5.76, -8.6], ["Ni", 2.87, -5.78, -5.73], ["Ni", 2.86, -5.75, -2.88], ["Ni", 2.89, -5.7, 2.88], ["Ni", 2.89, -2.86, -5.76], ["Ni", 2.91, -2.87, -2.9], ["Ni", 2.87, -2.87, 0.01], ["Ni", 2.88, -0.02, 0.05], ["Ni", 5.75, -14.42, -2.89], ["Ni", 5.75, -11.49, -5.76], ["Ni", 5.78, -11.5, -2.88], ["Ni", 5.74, -11.55, -0.03], ["Ni", 5.77, -11.51, 2.9], ["Ni", 5.78, -8.65, -8.6], ["Ni", 5.77, -8.66, -5.75], ["Ni", 5.76, -8.64, -2.86], ["Ni", 5.76, -8.67, 0.01], ["Ni", 5.77, -8.66, 5.75], ["Ni", 5.76, -5.8, -8.61], ["Ni", 5.76, -5.8, -2.9], ["Ni", 5.77, -5.73, -0.04], ["Ni", 5.8, -5.76, 2.92], ["Ni", 5.77, -2.87, -2.89], ["Ni", 5.76, -2.88, 0.0], ["Ni", 5.79, -2.92, 2.88], ["Ni", 5.79, -0.04, 0.04], ["Ni", 8.71, -14.4, -2.88], ["Ni", 8.69, -11.48, -5.71], ["Ni", 8.68, -11.5, -0.01], ["Ni", 8.69, -8.65, -5.76], ["Ni", 8.66, -8.62, -2.87], ["Ni", 8.65, -8.61, -0.01], ["Ni", 8.66, -8.64, 2.88], ["Ni", 8.64, -8.63, 5.77], ["Ni", 8.68, -5.77, -8.64], ["Ni", 8.67, -5.81, -5.78], ["Ni", 8.67, -5.79, -2.86], ["Ni", 8.63, -5.78, 0.01], ["Ni", 8.67, -5.77, 2.87], ["Ni", 8.67, -2.91, -5.75], ["Ni", 8.66, -2.91, 0.0], ["Ni", 8.66, -2.89, 2.84], ["Ni", 8.66, -0.01, -0.01], ["Ni", 11.55, -14.43, -2.87], ["Ni", 11.58, -11.51, -5.75], ["Ni", 11.52, -11.5, -2.86], ["Ni", 11.56, -11.52, 0.01], ["Ni", 11.52, -11.53, 2.87], ["Ni", 11.55, -8.64, -5.74], ["Ni", 11.55, -8.63, -2.86], ["Ni", 11.53, -8.63, 0.0], ["Ni", 11.53, -8.63, 2.89], ["Ni", 11.49, -8.65, 5.78], ["Ni", 11.55, -5.79, -8.65], ["Ni", 11.52, -5.79, -5.74], ["Ni", 11.56, -5.78, -2.87], ["Ni", 11.54, -5.76, 0.0], ["Ni", 11.53, -5.75, 2.87], ["Ni", 11.54, -5.74, 5.75], ["Ni", 11.52, -2.9, -5.74], ["Ni", 11.53, -2.9, -2.88], ["Ni", 11.55, -2.89, 0.0], ["Ni", 11.54, -2.87, 2.87], ["Ni", 11.52, -0.02, -0.02], ["Ni", 11.53, 0.0, 2.88], ["Ni", 14.39, -11.54, -2.85], ["Ni", 14.4, -11.53, 0.01], ["Ni", 14.41, -11.51, 2.9], ["Ni", 14.39, -8.64, -5.74], ["Ni", 14.4, -8.66, -2.83], ["Ni", 14.4, -8.64, 0.01], ["Ni", 14.42, -8.64, 5.73], ["Ni", 14.39, -5.79, -5.71], ["Ni", 14.4, -5.77, -2.87], ["Ni", 14.4, -5.74, -0.01], ["Ni", 14.41, -5.76, 2.89], ["Ni", 14.4, -2.88, -5.75], ["Ni", 14.4, -2.87, -2.9], ["Ni", 14.4, -2.89, -0.03], ["Ni", 14.4, -2.87, 2.87], ["Ni", 14.4, 0.01, 0.01], ["Ru", 2.88, -8.67, 0.01], ["Ru", 2.88, -5.72, 0.0], ["Ru", 5.77, -14.42, -5.72], ["Ru", 5.77, -8.63, 2.89], ["Ru", 5.77, -5.81, -5.76], ["Ru", 5.77, -2.86, -5.79], ["Ru", 8.66, -11.5, -2.85], ["Ru", 8.66, -11.51, 2.86], ["Ru", 8.66, -2.93, -2.87], ["Ru", 14.39, -14.42, -2.86], ["Ru", 14.4, -8.64, 2.87], ["Ru", 14.42, -5.75, 5.78], ["Ru", 14.4, 0.0, 2.88]]}, "run_times": ["relaxations with the learned potential PET-MAD, and not DFT, 4 runs (212 atoms): 32 to 68 s each on 4 vCPUs (AMD EPYC).", "PBEsol test for moments, in VASP, 4 runs (212 atoms): 1,326 to 2,371 s each on 32 vCPUs (AMD EPYC, Intel Xeon).", "PBEsol relaxation, in VASP, 4 runs (212 atoms): 535 to 2,639 s each on 32 vCPUs (AMD EPYC).", "r²SCAN single point with optical matrix elements, in VASP, 6 runs (212 atoms): 2,149 to 4,125 s each on 32 vCPUs (AMD EPYC, Intel Xeon).", "PBEsol single point with optical matrix elements, in VASP, 6 runs (212 atoms): 1,692 to 2,719 s each on 32 vCPUs (AMD EPYC, Intel Xeon).", "LDA single point with optical matrix elements, in VASP, 6 runs (212 atoms): 1,397 to 3,018 s each on 32 vCPUs (AMD EPYC, Intel Xeon)."]}